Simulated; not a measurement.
{"series": "Binding of C₃H₃N₂⁻, to give M(II) with 1 × pyrazole, at a net charge of +1", "what_changes": "the element M", "about": "These values are gathered from the members' own records, and the series may have further members that aren't given here. A pair of members is compared in the methods that have both. The methods disagree on it if two put it in opposite orders, each by more than any stated margin, and it's otherwise too close to tell if one is within that margin. Signs are counted likewise. A percentage is null where the mean size is within the margin. Agreement between methods doesn't show that they're right.", "quantities": [{"quantity": "log₁₀ K of binding, with 12 outer waters", "methods_and_checks": ["Single points in def2-TZVPD and SMD water, with any CCSD(T) in a local approximation (DLPNO) and near its basis limit, on B3LYP-D4's structures and vibrations of the lowest forms that a learned potential proposed, at 25 °C. Any CCSD(T) has ωB97M-V's outer waters. All methods share their arrangements, which scatter by about 6 kJ/mol a solute, so small differences between members may be chance. Against 553 binding constants that were measured, or follow from measured constants, ωB97M-V's values with 12 outer waters were 2.5 powers of ten off on average (50% of their mean size), with a mean error of +1.8. The other methods' average misses were: PBE0-D3(BJ) 3.3, r²SCAN-D4 2.9, CCSD(T) 2.5 (on 131). Between like-charged cases that differ only in the ion or the ligand, the 2741 changes were off by 67% of their measured mean size, and 92% of the 1754 of a power of ten or more had the right sign. Within one oxidation state, the 2708 changes were off by 67% of their measured mean size, and 92% of the 1736 of a power of ten or more had the right sign. The check of ωB97M-V, whose marks were 2 powers of ten, 50% and 85%, was missed."], "members": [{"member": "Mn", "note": "[Mn(H₂O)₆]²⁺ + C₃H₃N₂⁻ ⇌ [Mn(C₃H₄N₂)(OH)(H₂O)₄]⁺ + H₂O.", "ωB97M-V": 7.6, "PBE0-D3(BJ)": 7.0, "r²SCAN-D4": 6.8}, {"member": "Fe", "note": "[Fe(H₂O)₆]²⁺ + C₃H₃N₂⁻ ⇌ [Fe(C₃H₄N₂)(OH)(H₂O)₄]⁺ + H₂O.", "ωB97M-V": 10.0, "PBE0-D3(BJ)": 9.9, "r²SCAN-D4": 10.2}, {"member": "Co", "note": "[Co(H₂O)₆]²⁺ + C₃H₃N₂⁻ ⇌ [Co(C₃H₄N₂)(OH)(H₂O)₄]⁺ + H₂O.", "ωB97M-V": 8.7, "PBE0-D3(BJ)": 9.1, "r²SCAN-D4": 9.2}, {"member": "Ni", "note": "[Ni(H₂O)₆]²⁺ + C₃H₃N₂⁻ ⇌ [Ni(C₃H₄N₂)(OH)(H₂O)₄]⁺ + H₂O.", "ωB97M-V": 10.6, "PBE0-D3(BJ)": 10.4, "r²SCAN-D4": 10.5}, {"member": "Cu", "note": "[Cu(H₂O)₆]²⁺ + C₃H₃N₂⁻ ⇌ [Cu(C₃H₄N₂)(OH)(H₂O)₃]⁺ + 2 H₂O.", "ωB97M-V": 12.8, "PBE0-D3(BJ)": 13.4, "r²SCAN-D4": 13.0}, {"member": "Zn", "note": "[Zn(H₂O)₆]²⁺ + C₃H₃N₂⁻ ⇌ [Zn(C₃H₄N₂)(OH)(H₂O)₃]⁺ + 2 H₂O.", "ωB97M-V": 8.8, "PBE0-D3(BJ)": 10.2, "r²SCAN-D4": 8.8, "CCSD(T)": 9.9}, {"member": "Ru", "note": "[Ru(H₂O)₆]²⁺ + C₃H₃N₂⁻ ⇌ [Ru(C₃H₄N₂)(OH)(H₂O)₄]⁺ + H₂O. Its record lists a doubt.", "ωB97M-V": 14.1, "PBE0-D3(BJ)": 15.9, "r²SCAN-D4": 17.4, "CCSD(T)": 14.5}, {"member": "Pd", "note": "[Pd(H₂O)₄]²⁺ + C₃H₃N₂⁻ ⇌ [Pd(C₃H₄N₂)(OH)(H₂O)₂]⁺ + H₂O. Its record lists a doubt.", "ωB97M-V": 19.9, "PBE0-D3(BJ)": 20.2, "r²SCAN-D4": 20.4, "CCSD(T)": 21.8}, {"member": "Cd", "note": "[Cd(H₂O)₇]²⁺ + C₃H₃N₂⁻ ⇌ [Cd(C₃H₃N₂)(H₂O)₅]⁺ + 2 H₂O.", "ωB97M-V": 6.7, "PBE0-D3(BJ)": 8.4, "r²SCAN-D4": 5.9, "CCSD(T)": 7.7}, {"member": "Sn", "note": "[Sn(H₂O)₅]²⁺ + C₃H₃N₂⁻ ⇌ [Sn(C₃H₄N₂)(OH)(H₂O)₂]⁺ + 2 H₂O.", "ωB97M-V": 14.2, "PBE0-D3(BJ)": 14.4, "r²SCAN-D4": 13.7, "CCSD(T)": 15.5}, {"member": "Pt", "note": "[Pt(H₂O)₄]²⁺ + C₃H₃N₂⁻ ⇌ [Pt(C₃H₄N₂)(OH)(H₂O)₂]⁺ + H₂O.", "ωB97M-V": 20.5, "PBE0-D3(BJ)": 21.1, "r²SCAN-D4": 20.9, "CCSD(T)": 22.0}, {"member": "Hg", "note": "[Hg(H₂O)₆]²⁺ + C₃H₃N₂⁻ ⇌ [Hg(C₃H₄N₂)(OH)(H₂O)₂]⁺ + 3 H₂O. Its record lists a doubt.", "ωB97M-V": 13.8, "PBE0-D3(BJ)": 17.0, "r²SCAN-D4": 14.5}, {"member": "Pb", "note": "[Pb(H₂O)₆]²⁺ + C₃H₃N₂⁻ ⇌ [Pb(C₃H₄N₂)(OH)(H₂O)₂]⁺ + 3 H₂O.", "ωB97M-V": 8.4, "PBE0-D3(BJ)": 8.1, "r²SCAN-D4": 7.4}], "agreement": {"margin": 0.5, "all methods": {"on_each_member's_sign": {"agree": 13, "disagree": 0}, "on_each_pair's_order": {"agree": 66, "disagree": 3, "too_close_to_tell": 9}}, "PBE0-D3(BJ) against ωB97M-V": {"on_each_member's_sign": {"agree": 13, "disagree": 0}, "on_each_pair's_order": {"agree": 67, "disagree": 1, "too_close_to_tell": 10}, "mean_difference": 0.692, "mean_absolute_difference_as_percent_of_the_mean_size": 7.3, "mean_absolute_difference_in_changes_between_members_as_percent_of_their_mean_size": 23.7}, "r²SCAN-D4 against ωB97M-V": {"on_each_member's_sign": {"agree": 13, "disagree": 0}, "on_each_pair's_order": {"agree": 70, "disagree": 0, "too_close_to_tell": 8}, "mean_difference": 0.2, "mean_absolute_difference_as_percent_of_the_mean_size": 5.8, "mean_absolute_difference_in_changes_between_members_as_percent_of_their_mean_size": 21.7}, "CCSD(T) against ωB97M-V": {"on_each_member's_sign": {"agree": 6, "disagree": 0}, "on_each_pair's_order": {"agree": 13, "disagree": 0, "too_close_to_tell": 2}, "mean_difference": 1.2, "mean_absolute_difference_as_percent_of_the_mean_size": 8.6, "mean_absolute_difference_in_changes_between_members_as_percent_of_their_mean_size": 9.0}}}, {"quantity": "log₁₀ K of binding, with no outer waters", "methods_and_checks": ["Single points in def2-TZVPD and SMD water, with any CCSD(T) in a local approximation (DLPNO) and near its basis limit, on B3LYP-D4's structures and vibrations of the lowest forms that a learned potential proposed, at 25 °C. Each species' form was chosen by ωB97M-V, allowing for outer waters, and so needn't be its lowest without them, or in another method. Against 553 binding constants that were measured, or follow from measured constants, ωB97M-V's values with no outer waters were 9.3 powers of ten off on average (185% of their mean size), with a mean error of +9.3. The other methods' average misses were: PBE0-D3(BJ) 10.0, r²SCAN-D4 10.1, LC-ωPBE-D3(BJ) 10.4, CCSD(T) 9.1 (on 188). Between like-charged cases that differ only in the ion or the ligand, the 2741 changes were off by 121% of their measured mean size, and 93% of the 1754 of a power of ten or more had the right sign. Within one oxidation state, the 2708 changes were off by 120% of their measured mean size, and 93% of the 1736 of a power of ten or more had the right sign. The check of ωB97M-V, whose marks were 2 powers of ten, 50% and 85%, was missed."], "members": [{"member": "Mn", "note": "[Mn(H₂O)₆]²⁺ + C₃H₃N₂⁻ ⇌ [Mn(C₃H₄N₂)(OH)(H₂O)₄]⁺ + H₂O.", "ωB97M-V": 10.9, "PBE0-D3(BJ)": 11.7, "r²SCAN-D4": 11.8, "LC-ωPBE-D3(BJ)": 12.6}, {"member": "Fe", "note": "[Fe(H₂O)₆]²⁺ + C₃H₃N₂⁻ ⇌ [Fe(C₃H₄N₂)(OH)(H₂O)₄]⁺ + H₂O.", "ωB97M-V": 13.7, "PBE0-D3(BJ)": 14.6, "r²SCAN-D4": 15.5, "LC-ωPBE-D3(BJ)": 15.5}, {"member": "Co", "note": "[Co(H₂O)₆]²⁺ + C₃H₃N₂⁻ ⇌ [Co(C₃H₄N₂)(OH)(H₂O)₄]⁺ + H₂O.", "ωB97M-V": 12.6, "PBE0-D3(BJ)": 13.5, "r²SCAN-D4": 14.3, "LC-ωPBE-D3(BJ)": 14.8}, {"member": "Ni", "note": "[Ni(H₂O)₆]²⁺ + C₃H₃N₂⁻ ⇌ [Ni(C₃H₄N₂)(OH)(H₂O)₄]⁺ + H₂O.", "ωB97M-V": 13.2, "PBE0-D3(BJ)": 14.3, "r²SCAN-D4": 14.5, "LC-ωPBE-D3(BJ)": 15.6}, {"member": "Cu", "note": "[Cu(H₂O)₆]²⁺ + C₃H₃N₂⁻ ⇌ [Cu(C₃H₄N₂)(OH)(H₂O)₃]⁺ + 2 H₂O.", "ωB97M-V": 18.5, "PBE0-D3(BJ)": 20.1, "r²SCAN-D4": 20.8, "LC-ωPBE-D3(BJ)": 22.3}, {"member": "Zn", "note": "[Zn(H₂O)₆]²⁺ + C₃H₃N₂⁻ ⇌ [Zn(C₃H₄N₂)(OH)(H₂O)₃]⁺ + 2 H₂O.", "ωB97M-V": 13.4, "PBE0-D3(BJ)": 14.8, "r²SCAN-D4": 13.4, "LC-ωPBE-D3(BJ)": 16.6, "CCSD(T)": 14.4}, {"member": "Ru", "note": "[Ru(H₂O)₆]²⁺ + C₃H₃N₂⁻ ⇌ [Ru(C₃H₄N₂)(OH)(H₂O)₄]⁺ + H₂O. Its record lists a doubt.", "ωB97M-V": 17.9, "PBE0-D3(BJ)": 21.2, "r²SCAN-D4": 22.6, "LC-ωPBE-D3(BJ)": 20.4, "CCSD(T)": 18.4}, {"member": "Pd", "note": "[Pd(H₂O)₄]²⁺ + C₃H₃N₂⁻ ⇌ [Pd(C₃H₄N₂)(OH)(H₂O)₂]⁺ + H₂O. Its record lists a doubt.", "ωB97M-V": 30.5, "PBE0-D3(BJ)": 32.9, "r²SCAN-D4": 33.5, "LC-ωPBE-D3(BJ)": 32.9, "CCSD(T)": 32.3}, {"member": "Cd", "note": "[Cd(H₂O)₇]²⁺ + C₃H₃N₂⁻ ⇌ [Cd(C₃H₃N₂)(H₂O)₅]⁺ + 2 H₂O.", "ωB97M-V": 12.5, "PBE0-D3(BJ)": 14.9, "r²SCAN-D4": 13.0, "LC-ωPBE-D3(BJ)": 15.1, "CCSD(T)": 13.5}, {"member": "Sn", "note": "[Sn(H₂O)₅]²⁺ + C₃H₃N₂⁻ ⇌ [Sn(C₃H₄N₂)(OH)(H₂O)₂]⁺ + 2 H₂O.", "ωB97M-V": 22.5, "PBE0-D3(BJ)": 23.5, "r²SCAN-D4": 22.8, "LC-ωPBE-D3(BJ)": 25.8, "CCSD(T)": 23.8}, {"member": "Pt", "note": "[Pt(H₂O)₄]²⁺ + C₃H₃N₂⁻ ⇌ [Pt(C₃H₄N₂)(OH)(H₂O)₂]⁺ + H₂O.", "ωB97M-V": 33.5, "PBE0-D3(BJ)": 36.3, "r²SCAN-D4": 36.8, "LC-ωPBE-D3(BJ)": 35.9, "CCSD(T)": 35.0}, {"member": "Hg", "note": "[Hg(H₂O)₆]²⁺ + C₃H₃N₂⁻ ⇌ [Hg(C₃H₄N₂)(OH)(H₂O)]⁺ + 4 H₂O. Its record lists a doubt.", "ωB97M-V": 27.5, "PBE0-D3(BJ)": 31.8, "r²SCAN-D4": 29.2, "LC-ωPBE-D3(BJ)": 33.0, "CCSD(T)": 33.3}, {"member": "Pb", "note": "[Pb(H₂O)₆]²⁺ + C₃H₃N₂⁻ ⇌ [Pb(C₃H₄N₂)(OH)(H₂O)₂]⁺ + 3 H₂O.", "ωB97M-V": 15.2, "PBE0-D3(BJ)": 16.8, "r²SCAN-D4": 15.7, "LC-ωPBE-D3(BJ)": 18.3, "CCSD(T)": 16.3}], "agreement": {"margin": 0.5, "all methods": {"on_each_member's_sign": {"agree": 13, "disagree": 0}, "on_each_pair's_order": {"agree": 65, "disagree": 7, "too_close_to_tell": 6}}, "PBE0-D3(BJ) against ωB97M-V": {"on_each_member's_sign": {"agree": 13, "disagree": 0}, "on_each_pair's_order": {"agree": 70, "disagree": 2, "too_close_to_tell": 6}, "mean_difference": 1.88, "mean_absolute_difference_as_percent_of_the_mean_size": 10.1, "mean_absolute_difference_in_changes_between_members_as_percent_of_their_mean_size": 14.5}, "r²SCAN-D4 against ωB97M-V": {"on_each_member's_sign": {"agree": 13, "disagree": 0}, "on_each_pair's_order": {"agree": 68, "disagree": 2, "too_close_to_tell": 8}, "mean_difference": 1.69, "mean_absolute_difference_as_percent_of_the_mean_size": 9.1, "mean_absolute_difference_in_changes_between_members_as_percent_of_their_mean_size": 18.6}, "LC-ωPBE-D3(BJ) against ωB97M-V": {"on_each_member's_sign": {"agree": 13, "disagree": 0}, "on_each_pair's_order": {"agree": 71, "disagree": 0, "too_close_to_tell": 7}, "mean_difference": 2.84, "mean_absolute_difference_as_percent_of_the_mean_size": 15.3, "mean_absolute_difference_in_changes_between_members_as_percent_of_their_mean_size": 12.6}, "CCSD(T) against ωB97M-V": {"on_each_member's_sign": {"agree": 8, "disagree": 0}, "on_each_pair's_order": {"agree": 27, "disagree": 1}, "mean_difference": 1.75, "mean_absolute_difference_as_percent_of_the_mean_size": 8.1, "mean_absolute_difference_in_changes_between_members_as_percent_of_their_mean_size": 15.6}}}, {"quantity": "the product's shortest bond from the centre to that ligand, in Å", "methods_and_checks": ["B3LYP-D4 in C-PCM water, with no outer waters. Each species' form was chosen by ωB97M-V, allowing for outer waters, and so needn't be its lowest without them, or in another method."], "members": [{"member": "Mn", "note": "In [Mn(C₃H₄N₂)(OH)(H₂O)₄]⁺.", "B3LYP-D4": 2.225}, {"member": "Fe", "note": "In [Fe(C₃H₄N₂)(OH)(H₂O)₄]⁺.", "B3LYP-D4": 2.183}, {"member": "Co", "note": "In [Co(C₃H₄N₂)(OH)(H₂O)₄]⁺.", "B3LYP-D4": 2.116}, {"member": "Ni", "note": "In [Ni(C₃H₄N₂)(OH)(H₂O)₄]⁺.", "B3LYP-D4": 2.057}, {"member": "Cu", "note": "In [Cu(C₃H₄N₂)(OH)(H₂O)₃]⁺.", "B3LYP-D4": 2.0}, {"member": "Zn", "note": "In [Zn(C₃H₄N₂)(OH)(H₂O)₃]⁺.", "B3LYP-D4": 2.027}, {"member": "Ru", "note": "In [Ru(C₃H₄N₂)(OH)(H₂O)₄]⁺.", "B3LYP-D4": 2.024}, {"member": "Pd", "note": "In [Pd(C₃H₄N₂)(OH)(H₂O)₂]⁺.", "B3LYP-D4": 1.994}, {"member": "Cd", "note": "In [Cd(C₃H₃N₂)(H₂O)₅]⁺.", "B3LYP-D4": 2.205}, {"member": "Sn", "note": "In [Sn(C₃H₄N₂)(OH)(H₂O)₂]⁺.", "B3LYP-D4": 2.292}, {"member": "Pt", "note": "In [Pt(C₃H₄N₂)(OH)(H₂O)₂]⁺.", "B3LYP-D4": 1.988}, {"member": "Hg", "note": "In [Hg(C₃H₄N₂)(OH)(H₂O)]⁺.", "B3LYP-D4": 2.063}, {"member": "Pb", "note": "In [Pb(C₃H₄N₂)(OH)(H₂O)₂]⁺.", "B3LYP-D4": 2.475}]}]}